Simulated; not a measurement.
{"formula": "Ni4Fe4PdS8", "space_group": "F-43m", "property": "altermagnetism and spin splitting", "method": {"name": "r²SCAN", "program": "The DFT code and BoltzTraP2 26.3.1", "known_error": "Its classing of a given order agreed with a second analysis for all 137 antiferromagnets in our tests, and r²SCAN overstated the largest splitting by 40% in the one metal that we set against photoemission (Yang et al., arXiv:2405.12575)."}, "notes": ["The remaining notes are on the crystal's structure and ground state.", "r²SCAN can give a metal moments that are too large, or that the real one lacks, and can choose the wrong order."], "caution": "The crystal's structure or ground state is in some doubt; see the notes after the results.", "structure": {"cell": {"a": 10.3}, "sites": [["Ni", "16e", 0.3722, 0.3722, 0.3722], ["Fe", "16e", 0.6236, 0.6236, 0.6236], ["Pd", "4a", 0, 0, 0], ["S", "4c", 0.25, 0.25, 0.25], ["S", "4d", 0.75, 0.75, 0.75], ["S", "24f", 0.247, 0, 0]], "relaxed_in": "r²SCAN", "starting_structure": "a calculated one from the Alexandria database"}, "values": {"is_altermagnet": true, "largest_spin_moment_within_a_sphere_μB": 2.94, "wave_type": "d", "mean_splitting_in_the_top_1_eV_of_filled_states_eV": 0.062, "mean_splitting_in_the_bottom_1_eV_of_empty_states_eV": 0.045, "largest_splitting_in_those_filled_states_eV": 0.327, "largest_spin_polarisation_of_a_current_percent": 39, "is_clearly_below_other_sorts_of_order": false, "best_other_order_less_best_altermagnet_meV_per_magnetic_atom": 1.7}, "ground_state": {"method": "r²SCAN", "program": "dft", "energy_above_hull_meV_per_atom": 7, "magnetic_order": "antiferromagnetic"}, "notes_on_the_results": {"notes": ["In the calculated order, spins are opposed in 2/3 of the Fe–Fe pairs at 3.60 Å and in 2/3 at 3.68 Å. The real crystal's pattern can be another.", "It is an altermagnet, of d-wave type. No translation or inversion takes one spin's atoms to the other's, but a fourfold rotoinversion does. So the two spins' bands are split, with a sign that changes across two surfaces through Γ. Of the orders that were searched, the best that isn't an altermagnet lies within 4 meV per Fe of it, which is too close to rank. That compares the best order of each sort on the structure and k-points of the search's rougher runs, and so leaves out what each gains by relaxing. An order that alternates from cell to cell is no altermagnet. For each of the 3 distinct ways to double the cell, the one that is most like this order was also run, with no atom moved from this order's own relaxed structure. The lowest of those, which alternates across the (100) planes, lies 28 meV per Fe higher. The energy that is given for the best other order counts the lowest of the doubled cells too.", "The splittings leave out spin–orbit coupling, and are between each band and the same band of the other spin at its k-point. A mean splitting is over a mesh of 251 k-points that is skewed to keep off the planes where symmetry allows no splitting. The largest splitting found in the top 1 eV of the filled states is 0.33 eV, between −0.86 and −0.54 eV from the Fermi level, at a point near k = (0.67, 0.67, 0). Bands are paired in order of energy, which understates a splitting where they cross. By BoltzTraP2, at 300 K and with one relaxation time for both spins, a current is polarised by up to 39%, one way along [1 0 1] and the other way along [1 0 −1]. Here k is in the reciprocal axes of the conventional cell.", "The remaining notes are on the crystal's structure and ground state.", "In its magnetic order, a distortion strains the crystal by up to 0.9% and shifts atoms by up to 0.07 Å, which is averaged out in the structure that is given."]}, "run_times": {"this_property": ["r²SCAN single point with band energies (17 atoms, 432 k-points, bands at 125 k-points, spin-polarised): 71 s on 16 vCPUs (AMD EPYC).", "BoltzTraP2, band interpolation and Boltzmann transport for one spin (17 atoms, 9 bands, 125 irreducible k-points): 4 s on 16 vCPUs (AMD EPYC).", "r²SCAN single point, 4 runs (spin-polarised): from 25 s (17 atoms, 6×6×6 k-mesh) to 90 s (34 atoms, 108 k-points) on 16 vCPUs (AMD EPYC), summing to 3.3 min.", "Together these used 73 vCPU-minutes."]}}